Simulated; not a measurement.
{"formula": "Mg2Cd3Se5", "space_group": "I-4m2", "property": "self-trapping of a carrier as a small polaron", "of": {"carrier": "electron"}, "method": {"name": "r²SCAN+rVV10 supercell at one k-point, searched from several distortions in PBEsol, with the carrier's self-interaction avoided by taking its energy from an orbital of the distorted, neutral cell and its forces from a run with a twentieth of it", "program": "VASP 6.6.1, with our DFT code for the permittivities", "known_error": "In 34 cases in oxides and halides, of which only three were free holes, it agreed with measurement on whether a carrier traps itself."}, "notes": ["A starting distortion around a single atom was calculated for Cd, and for no other element.", "Only a few of the crystal's bonds and sites were distorted, so a trap elsewhere isn't ruled out.", "The remaining notes are on the crystal's structure and ground state.", "The gap in r²SCAN+rVV10 is typically 20 to 30% too narrow, by our tests."], "structure": {"cell": {"a": 4.272, "c": 30.034}, "sites": [["Mg", "4e", 0, 0, 0.4008], ["Cd", "2a", 0, 0, 0], ["Cd", "4e", 0, 0, 0.1984], ["Se", "2c", 0, 0.5, 0.25], ["Se", "4f", 0, 0.5, 0.0518], ["Se", "4f", 0, 0.5, 0.6466]], "relaxed_in": "r²SCAN+rVV10", "starting_structure": "a calculated one, made by putting other elements into a structure from the Materials Project or the Crystallography Open Database and relaxing it with the learned potential PET-OMat"}, "values": {"trapping_energy_eV": 0.0}, "ground_state": {"method": "r²SCAN+rVV10", "program": "our DFT code", "energy_above_hull_meV_per_atom": 12, "magnetic_order": "none"}, "notes_on_the_results": {"notes": ["The supercell has 50 atoms, and its images lie 9.6 Å apart. In that cell, at one mean-value k-point, away from Γ, VASP relaxed three starting distortions with PBEsol, in which none bound the electron, and then the likeliest of them with r²SCAN+rVV10. In r²SCAN+rVV10, at that k-point, the undistorted cell's lowest empty orbital is 59% on Se and 37% on Cd, counting only what lies within spheres about the atoms, which would miss much of it if it is s-like.", "No self-trapped electron was found. From the likeliest starting structure it spread too far to count as localised in both functionals, even when the forces that it exerts on the atoms were artificially increased. So the trapping energy is given as 0. A large polaron, wider than the cell, isn't ruled out."]}, "run_times": {"this_property": ["Our DFT code, r²SCAN single point, 2 runs (10 atoms): 13 s (49 k-points) and 19 s (144 k-points) on 4 vCPUs (AMD EPYC).", "Our DFT code, r²SCAN single point with band energies, 2 runs (10 atoms, 49 k-points): 12 s (bands at 3 k-points) and 20 s (bands at 33 k-points) on 4 vCPUs (AMD EPYC).", "Our DFT code, r²SCAN DFPT Γ-point phonons, permittivity and Born charges with their ground state (10 atoms, 81 k-points, further k-points of its own for the field's response): 3.2 min on 4 vCPUs (Intel Xeon 6975P-C).", "pydefect, finite-size charge corrections: 3 s on 4 vCPUs (AMD EPYC)."]}}